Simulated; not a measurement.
{"formula": "FeNi4Pt7", "space_group": "P-1", "property": "electric field gradients and quadrupole couplings", "method": {"name": "r²SCAN", "program": "our DFT code", "known_error": "These runs use our DFT code's usual PAW data, as the ground state did."}, "notes": ["The gradients are for atoms at rest. Vzz is the tensor's principal value of largest size. A coupling is the size of eQVzz/h, for the isotope's tabulated quadrupole moment Q (Stone, IAEA, INDC(NDS)-0833, 2021). A site's number counts its element's sites in the structure's order.", "Spin–orbit coupling is left out, which can move the gradients at and beside Pt. In our tests it moved some heavy elements' by next to nothing, and Bi's in Bi₂Se₃ by over half.", "The gradients are those of the magnetic state, whose order, uneven filling of the orbitals or slight distortion can give a site a gradient or an asymmetry that the structure's symmetry forbids. Where it makes a site's atoms differ, the largest is given. An NQR line leaves out the hyperfine field of that order, which would split it.", "The remaining notes are on the crystal's structure and ground state.", "r²SCAN puts the magnetic metals Cr, Fe and Co too low in energy beside many of their compounds, so one that has been made can seem unstable, most of all where that element is among its competing phases.", "r²SCAN can give a metal moments that are too large, or that the real one lacks, and can choose the wrong order."], "caution": "Some of these results are doubtful; see the notes after them.", "values": {"sites": {"Fe": {"Vzz_1e21_V_per_m2": 2.01, "asymmetry": 0.57}, "Ni1": {"Vzz_1e21_V_per_m2": 2.22, "asymmetry": 0.64, "isotope": "61Ni", "quadrupole_coupling_size_MHz": 8.68, "highest_NQR_line_MHz": 4.63}, "Ni2": {"Vzz_1e21_V_per_m2": 2.83, "asymmetry": 0.6, "isotope": "61Ni", "quadrupole_coupling_size_MHz": 11.1, "highest_NQR_line_MHz": 5.86}, "Pt1": {"Vzz_1e21_V_per_m2": 6.64, "asymmetry": 0.85, "Vzz_axis": "at 30° to its shortest bond (to Fe)"}, "Pt2": {"Vzz_1e21_V_per_m2": -5.32, "asymmetry": 0.67, "Vzz_axis": "at 35° to its shortest bond (to Pt)"}, "Pt3": {"Vzz_1e21_V_per_m2": -3.13, "asymmetry": 0.69, "Vzz_axis": "at 70° to its shortest bond (to Ni)"}, "Pt4": {"Vzz_1e21_V_per_m2": -3.26, "asymmetry": 0.6, "Vzz_axis": "towards a neighbouring Pt"}}}, "structure": {"cell": {"a": 4.684, "b": 5.358, "c": 7.102, "alpha": 77.45, "beta": 71.28, "gamma": 88.96}, "sites": [["Fe", "1a", 0, 0, 0], ["Ni", "2i", 0.1707, 0.4159, 0.336], ["Ni", "2i", 0.3386, 0.8347, 0.6651], ["Pt", "1c", 0, 0.5, 0], ["Pt", "2i", 0.1618, 0.9175, 0.3404], ["Pt", "2i", 0.3231, 0.3334, 0.665], ["Pt", "2i", 0.4904, 0.7504, 0.9982]], "relaxed_in": "r²SCAN", "starting_structure": "a calculated one from the Alexandria database"}, "ground_state": {"method": "r²SCAN", "program": "our DFT code", "energy_above_hull_meV_per_atom": 59, "magnetic_order": "ferromagnetic"}, "notes_on_the_results": {"notes": ["At Pt3, a coarser mesh of k-points changes the gradient by 5%.", "By Löwdin's projections in our DFT code, Pt1's d orbitals hold 9.04 electrons, and dxy + dx²−y² − (dxz + dyz)/2 − dz² is −0.06, with z along the axis of Vzz; Pt2's d orbitals hold 9.00 electrons, and dxy + dx²−y² − (dxz + dyz)/2 − dz² is +0.06, with z along the axis of Vzz; Pt4's d orbitals hold 9.01 electrons, and dxy + dx²−y² − (dxz + dyz)/2 − dz² is +0.04, with z along the axis of Vzz. These counts move charge from anions to cations, so they compare only between sites with like neighbours, and to about 0.03 electron. A positive imbalance makes Vzz more positive, but uneven p orbitals, which aren't counted, often outweigh it.", "The gradient at Pt1, Pt2, Pt3 and Pt4 is what is left of large parts that cancel.", "The gradient at Ni1 and Ni2 is less sure than the known error says. In our repeats of gradients over 0.3 × 10²¹ V/m² that passed our other checks, our DFT code's and VASP's sizes differed by over a quarter at 17 of 48 sites of Ni, against 4% of the sites of most other elements.", "At Fe, Ni1 and Ni2, a coarser mesh of k-points may change the gradient by up to a quarter, or by 0.04 × 10²¹ V/m² where it is small.", "We haven't compared a gradient at Pt1, Pt2, Pt3 and Pt4 with measurement, so the known error doesn't cover it.", "Where the asymmetry is near 1, Vzz's sign and axis say little."]}, "run_times": {"this_property": ["Our DFT code, r²SCAN single point with electric field gradients, 3 runs (12 atoms, 1,152 k-points, spin-polarised): 6.8 to 8.8 min each on 16 vCPUs (Intel Xeon), summing to 24 min.", "Our DFT code, r²SCAN search for the lowest filling of the orbitals with electric field gradients (12 atoms, 1,152 k-points, spin-polarised): 6.7 min on 16 vCPUs (Intel Xeon).", "Our DFT code, r²SCAN single point with electric field gradients on a coarser k-mesh as a check (12 atoms, 540 k-points, spin-polarised): 2.0 min on 16 vCPUs (Intel Xeon).", "Our DFT code, r²SCAN single point (12 atoms, 540 k-points, spin-polarised): 2.8 min on 16 vCPUs (AMD EPYC).", "Together these used 9.5 vCPU-hours."]}}